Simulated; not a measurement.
{"formula": "Ba2B10O17", "space_group": "P-1", "property": "spin–orbit splittings at the band edges", "method": {"name": "r²SCAN with spin–orbit coupling", "program": "dft", "known_error": "In our tests on 11 semiconductors with no atom heavier than tellurium, r²SCAN's split-off energies were typically 5% under the measured ones (in Carrier and Wei, arXiv:cond-mat/0403409), while its gaps are usually too narrow, and its spin splittings have had only one test against measurement (Sakano et al., arXiv:1205.3005)."}, "notes": ["The bands, and so the gap, were made self-consistent with spin–orbit coupling, with no atom moved.", "The crystal has an inversion, which with time reversal keeps every level twofold, so no band's spins are split.", "Coordinates of k are in the reciprocal axes of the conventional cell.", "The remaining notes are on the crystal's structure and ground state.", "The gap in r²SCAN is typically 20 to 30% too narrow, by our tests."], "structure": {"cell": {"a": 6.732, "b": 9.926, "c": 10.116, "alpha": 76.09, "beta": 82.74, "gamma": 72.88}, "sites": [["Ba", "2i", 0.2279, 0.4775, 0.2097], ["Ba", "2i", 0.2477, 0.0219, 0.278], ["B", "2i", 0.0142, 0.7686, 0.4742], ["B", "2i", 0.1356, 0.2497, 0.9798], ["B", "2i", 0.2164, 0.7069, 0.8839], ["B", "2i", 0.2365, 0.5045, 0.5308], ["B", "2i", 0.247, 0.1071, 0.6979], ["B", "2i", 0.2698, 0.9905, 0.9532], ["B", "2i", 0.2727, 0.7991, 0.6299], ["B", "2i", 0.3008, 0.3894, 0.7828], ["B", "2i", 0.3577, 0.2436, 0.4765], ["B", "2i", 0.5038, 0.729, 0.0108], ["O", "2i", 0.0509, 0.1337, 0.6602], ["O", "2i", 0.0706, 0.6654, 0.9774], ["O", "2i", 0.1343, 0.0976, 0.0087], ["O", "2i", 0.121, 0.6242, 0.4482], ["O", "2i", 0.1603, 0.3117, 0.8327], ["O", "2i", 0.1564, 0.7767, 0.7538], ["O", "2i", 0.1668, 0.2311, 0.4301], ["O", "2i", 0.1674, 0.8293, 0.5153], ["O", "2i", 0.2491, 0.498, 0.6675], ["O", "2i", 0.2949, 0.2629, 0.0552], ["O", "2i", 0.3216, 0.0087, 0.8155], ["O", "2i", 0.3642, 0.8659, 0.0396], ["O", "2i", 0.3462, 0.3953, 0.4693], ["O", "2i", 0.3976, 0.1577, 0.6145], ["O", "2i", 0.4157, 0.6702, 0.9194], ["O", "2i", 0.4742, 0.8022, 0.6258], ["O", "2i", 0.469, 0.374, 0.8519]], "relaxed_in": "r²SCAN", "starting_structure": "a measured one from the Crystallography Open Database"}, "values": {"r²SCAN_gap_without_the_coupling_eV": 6.47, "r²SCAN_gap_with_the_coupling_eV": 6.47, "valence_top_at": "zone-boundary point k = (0.5, 0, 0)", "conduction_bottom_at": "Γ", "valence_spin_splitting_meV": 0, "valence_spin_splitting_coefficient_α_eV_Å": 0, "conduction_spin_splitting_meV": 0, "conduction_spin_splitting_coefficient_α_eV_Å": 0}, "ground_state": {"method": "r²SCAN", "program": "dft", "energy_above_hull_meV_per_atom": 0, "magnetic_order": "none"}, "notes_on_the_results": {"notes": ["Without the coupling, neither edge is a threefold level that lies clear of the other bands, so no split-off energy is given."]}, "run_times": {"this_property": ["r²SCAN+SOC single point with band energies (58 atoms, 18 k-points, with a search for the band edges over many further k-points): 65 s on 16 vCPUs (AMD EPYC)."]}}